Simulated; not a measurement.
{"formula": "Ir2Al9", "space_group": "P2_1/c", "property": "surface energy and work function", "of": {"face": "(0 0 1)", "terminations": ["Al, with 3 Al at 0.34 Å beneath it as cut", "Ir, with 2 Al at 0.51 Å beneath it as cut"]}, "method": {"name": "r²SCAN on a slab", "program": "dft", "known_error": "In our r²SCAN tests, work functions were 0.2 eV too low on average and up to 0.7 (37 faces of 16 crystals), and five elements' mean surface energies within 21% of measurement; compounds' are untested."}, "notes": ["The surface stress is rough: in our test on one face of a metal, it went from 0.8 to 1.9 N/m with the mesh and the thickness.", "The cut breaks 31.8 Al–Al (2.73 to 3.20 Å) and 12.2 Ir–Al (2.46 to 2.59 Å) bonds per nm², for the two new faces together.", "The slab's two sides differ, so its energy and stress are their means, and any pair of numbers is in the order of the terminations.", "The slab is bare and stoichiometric. A learned potential (PET-OMat) chose its cut and starting positions, from which r²SCAN relaxed it, with its middle held. A reconstruction may have been missed, and no other thickness was tried.", "The values leave out spin–orbit coupling."], "caution": "Some of these results are doubtful; see the notes after them.", "structure": {"cell": {"a": 6.356, "b": 6.434, "c": 8.709, "beta": 95.09}, "sites": [["Ir", "4e", 0.2637, 0.1232, 0.8313], ["Al", "2a", 0, 0, 0], ["Al", "4e", 0.0983, 0.7138, 0.2257], ["Al", "4e", 0.2144, 0.1044, 0.5393], ["Al", "4e", 0.3878, 0.6933, 0.4983], ["Al", "4e", 0.4024, 0.0199, 0.2719]], "relaxed_in": "r²SCAN", "starting_structure": "a measured one from the Crystallography Open Database", "slab": {"atoms": 44, "thickness_A": 17.3, "surface_cell": {"a": 6.36, "b": 6.43, "gamma": 90.0}}}, "values": {"mean_surface_energy_J_per_m2": 1.57, "work_function_eV": [3.97, 4.42], "mean_tensile_surface_stress_averaged_over_directions_N_per_m": 0.8, "outer_atoms_move_out_from_slab_middle_A": [{"Al": -0.35}, {"Ir": -0.12}]}, "ground_state": {"method": "r²SCAN", "program": "dft", "energy_above_hull_meV_per_atom": 0, "magnetic_order": "none"}, "notes_on_the_results": {"notes": ["Relaxing moves Al atoms by up to 1.0 Å, so the values are of a face that has rearranged, and may no longer end as it was cut."]}, "run_times": {"this_property": ["The learned potential PET-OMat, first guess at the structure, which DFT may not use (22 atoms): 10 s on 4 vCPUs (Intel Xeon).", "The learned potential PET-OMat, screening and relaxations of candidate slabs, 4 runs: from 1.8 min (at most 112 atoms, 1 face) to 6.3 min (at most 112 atoms, 12 faces) on 16 vCPUs (AMD EPYC), summing to 15 min.", "r²SCAN relaxation in a fixed cell, 3 runs (cell with vacuum): from 3.9 min (44 atoms, 36 k-points, 5 steps) to 5.5 min (66 atoms, 16 k-points, 7 steps) on 16 vCPUs (AMD EPYC), summing to 14 min.", "r²SCAN single point, 6 runs: from 22 s (22 atoms, 648 k-points) to 76 s (66 atoms, 30 k-points, cell with vacuum) on 16 vCPUs (AMD EPYC), summing to 4.9 min.", "Together these used 9.0 vCPU-hours.", "These runs were for 3 cuts of its faces together."]}}